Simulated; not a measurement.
{"formula": "Hf3Au", "space_group": "Pm-3n", "property": "relaxed structure and formation energy", "method": {"name": "r²SCAN", "program": "our DFT code", "known_error": "On alloys and other crystals with few anions or none in our tests, it missed measured formation enthalpies by 0.05 eV per atom and volumes by 1.5% on average. Its competing phases and elements may have used any of our builds. Put on one zero, their energies agreed within 0.13 meV per atom in nine of ten, but about one magnetic run in fifty ended in another state."}, "notes": ["A learned potential took the relaxation's first steps, and DFT finished it. No distortion of lower symmetry was looked for, except any that an order of spins or orbitals brings, so the crystal may be unstable against one.", "The values with spin–orbit coupling rest on a further run, with no atom moved. All the others leave it out. In our tests on six compounds, our DFT code and VASP differed by 0.01 eV per atom on average in the coupling's effect on the formation energy.", "The hull is built from a list of measured and predicted phases of these elements, in the same method. Most of those were relaxed by a learned potential and then loosely by DFT, which in a few left the potential's cell as it was.", "In our tests the cohesive energies of 22 transition metals missed by 0.4 eV per atom on average, and a compound carries its elements' errors in proportion.", "The states at the Fermi level are averaged over about 0.1 eV.", "The formation energy is relative to hcp Hf and fcc Au."], "values": {"formation_energy_eV_per_atom": -0.295, "energy_above_hull_meV_per_atom": 51, "cohesive_energy_eV_per_atom": 5.92, "band_gap_eV": 0.0, "states_at_fermi_level_per_eV_per_atom": 0.78, "unenhanced_sommerfeld_coefficient_mJ_per_K2_per_mol_of_atoms": 1.84, "density_g_per_cm3": 15.11, "volume_Å3_per_atom": 20.13, "magnetic_order": "none", "formation_energy_with_spin_orbit_eV_per_atom": -0.325, "band_gap_with_spin_orbit_eV": 0.0, "states_at_fermi_level_with_spin_orbit_per_eV_per_atom": 0.78, "dimensions_of_bonding": 3, "is_polar": false, "nearest_neighbours_Å": {"Hf–Hf": 2.72, "Hf–Au": 3.04}, "neighbours": {"Hf": "10 Hf (2 at 2.72 and 8 at 3.33 Å) and 4 Au at 3.04 Å", "Au": "12 Hf at 3.04 Å [icosahedron]"}, "lowest_mixture_of_other_formulas": [{"formula": "Hf2Au", "space_group": "I4/mmm", "share_of_atoms": 0.75, "formation_energy_eV_per_atom": -0.461, "structure_is_from": "the Materials Project"}, {"formula": "Hf", "share_of_atoms": 0.25}], "energy_above_that_mixture_meV_per_atom": 51}, "structure": {"cell": {"a": 5.44}, "sites": [["Hf", "6c", 0.25, 0, 0.5], ["Au", "2a", 0, 0, 0]], "relaxed_in": "r²SCAN", "before_relaxation": {"source": "a calculated one from the Open Quantum Materials Database", "space_group": "Pm-3n", "cell": {"a": 5.448}, "sites": [["Hf", "6c", 0.25, 0, 0.5], ["Au", "2a", 0, 0, 0]]}}, "notes_on_the_results": {"notes": ["Learned potentials relaxed some other structures of this formula and put them higher, and DFT didn't calculate them. The nearest is in space group Pm-3m, and is estimated to lie about 100 meV per atom higher.", "The relaxed crystal is itself among the listed phases, one built by analogy with a form of Zr₃Au.", "No lower state came from starting with parallel spins."]}, "run_times": {"relaxation_and_ground_state": ["The learned potential PET-MAD, first guess at the structure, which DFT may not use (8 atoms): 11 s on 4 vCPUs (AMD EPYC).", "Our DFT code, r²SCAN single point, 5 runs (8 atoms): from 6 s (256 k-points, light settings) to 14 s (256 k-points, spin-polarised, light settings) on 4 vCPUs (Intel Xeon), summing to 52 s.", "Our DFT code, r²SCAN relaxation (8 atoms, 256 k-points, 4 steps): 16 s on 4 vCPUs (Intel Xeon).", "Our DFT code, r²SCAN single point with band energies (8 atoms, 7×7×7 k-mesh, bands at 68 k-points): 20 s on 4 vCPUs (Intel Xeon).", "Our DFT code, r²SCAN single point with density of states (8 atoms, 108 k-points, 864-point k-mesh for the density of states): 16 s on 4 vCPUs (Intel Xeon).", "Our DFT code, r²SCAN+SOC single point with density of states (8 atoms, 108 k-points, 864-point k-mesh for the density of states): 12 s on 16 vCPUs (AMD EPYC).", "Together these used 11 vCPU-minutes."]}}